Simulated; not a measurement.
{"formula": "C9H11AlO2S", "space_group": "P-1", "property": "refractive index and optical absorption", "method": {"name": "r²SCAN+rVV10 by independent particles, moved to HSE06's gap, without excitons, local fields, phonons or spin–orbit coupling", "program": "dft", "known_error": "In our tests on three crystals of molecules or rare-gas atoms the refractive index was 6 to 9% too high, partly because their relaxed cells are denser than the measured ones."}, "notes": ["Local fields, which are strong in a molecule or a molecular ion, would lower the index most along its bonds, and can halve the birefringence, though they hardly changed a carbonate's.", "The onsets rest on HSE06's gap, which is too narrow in such crystals, and leave out excitons, which lower a real edge and so take back much of that error, or reverse it. In our two tests, that gap lay 0.3 and 0.4 eV above the measured edge of absorption.", "The remaining notes are on the crystal's structure and ground state.", "In a crystal of molecules, the gap in r²SCAN+rVV10 was typically 35 to 45% narrower than by G₀W₀ in our tests."], "values": {"refractive_index_at_long_wavelengths": 1.71, "electronic_permittivity": 2.94, "refractive_index_at_589_nm": 1.75, "refractive_index_at_589_nm_by_polarisation": {"at 36° from b": 1.64, "at 43° from c": 1.73, "at 37° from a": 1.86}, "birefringence_at_long_wavelengths": 0.197, "birefringence_at_589_nm": 0.217, "abbe_number": 29, "onset_of_direct_absorption_at_1_per_μm_eV": 5.05, "onset_above_band_gap_eV": 0.11, "onset_of_direct_absorption_at_10_per_μm_eV": 5.59, "direct_absorption_at_589_nm_per_μm": 0, "efficiency_of_an_ideal_solar_cell_0.5_μm_thick_by_direct_absorption_percent": 0.0}, "structure": {"cell": {"a": 7.187, "b": 7.716, "c": 9.562, "alpha": 98.09, "beta": 90.55, "gamma": 109.2}, "sites": [["Al", "2i", 0.211, 0.1127, 0.3603], ["H", "2i", 0.005, -0.0153, 0.1212], ["H", "2i", 0.0307, 0.6956, 0.0561], ["H", "2i", 0.0725, 0.2273, 0.1567], ["H", "2i", 0.1222, 0.9113, 0.7551], ["H", "2i", 0.319, 0.8094, 0.9136], ["H", "2i", 0.3937, 0.5679, 0.3574], ["H", "2i", 0.3196, 0.3255, 0.7884], ["H", "2i", 0.3554, 0.2016, 1.009], ["H", "2i", 0.4334, 0.8289, 0.5509], ["H", "2i", 0.4326, 0.6926, 0.6844], ["H", "2i", 0.4743, 0.9326, 0.7288], ["C", "2i", 0.0202, 0.257, 0.5782], ["C", "2i", 0.0239, 0.1012, 0.2059], ["C", "2i", 0.1742, 0.6943, 0.0906], ["C", "2i", 0.1958, 0.6279, 0.2159], ["C", "2i", 0.3362, 0.757, 0.0105], ["C", "2i", 0.3781, 0.6204, 0.2602], ["C", "2i", 0.4943, 0.1721, 0.3481], ["C", "2i", 0.461, 0.3182, 0.8216], ["C", "2i", 0.5185, 0.7504, 0.0542], ["O", "2i", 0.1214, 0.8931, 0.4297], ["O", "2i", 0.1733, 0.2787, 0.5087], ["S", "2i", 0.0159, 0.4586, 0.6874]], "relaxed_in": "r²SCAN+rVV10", "starting_structure": "a measured one from the Crystallography Open Database"}, "ground_state": {"method": "r²SCAN+rVV10", "program": "dft", "energy_above_hull_meV_per_atom": 262, "magnetic_order": "none"}, "notes_on_the_results": {"notes": ["Every transition is moved up by 0.96 eV, which makes the least direct gap 4.94 eV, as in HSE06. That is also its band gap.", "The transition across r²SCAN+rVV10's least direct gap, at Γ, is forbidden or nearly so: its Kane energy 2|p|²/m is under 0.01 eV. The first transition at that point whose mean Kane energy is 1 eV or more lies 0.74 eV higher.", "Some polarisation reaches 1 per μm at 5.04 eV, and at 5.24 eV all of them do, a spread of 0.20 eV. The first polarisation lies at 26° from a and the last at 23° from b, 89° apart.", "Up to 12 eV, the mean ε₂, smoothed by 0.1 eV, has a peak of 6.4 at 5.9 eV.", "The remaining notes are on the crystal's structure and ground state.", "Its volume ends 7% smaller than in the measured structure from which it began. The calculation leaves out thermal and zero-point expansion."]}, "run_times": {"this_property": ["HSE06 single point with band energies (48 atoms, 12 k-points, bands at 6 k-points): 23 s on 16 vCPUs (AMD EPYC).", "r²SCAN+rVV10 single point with independent-particle optics (48 atoms, 40 k-points, 187 bands, k·p interpolation between the k-points): 49 s on 16 vCPUs (AMD EPYC).", "r²SCAN+rVV10 single point with independent-particle optics (48 atoms, 40 k-points, 1 k-point for the optics, 74 empty bands): 27 s on 16 vCPUs (AMD EPYC).", "Together these used 26 vCPU-minutes."]}}